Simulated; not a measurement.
{"formula": "Gd2CoAl4Ge2", "space_group": "I4/mmm", "property": "altermagnetism and spin splitting", "method": {"name": "r²SCAN", "program": "dft", "known_error": "Its classing of a given order agreed with a second analysis for all 137 antiferromagnets in our tests, so it is as sure as the calculated order and structure."}, "notes": ["In the calculated order, spins are opposed in half of the Gd–Gd pairs at 3.91 Å and in all at 4.13 Å. The real crystal's pattern can be another.", "The remaining notes are on the crystal's structure and ground state.", "r²SCAN can choose the wrong magnetic order in a metal."], "values": {"is_altermagnet": false, "largest_spin_moment_within_a_sphere_μB": 7.11}, "structure": {"cell": {"a": 4.133, "c": 19.53}, "sites": [["Gd", "4e", 0, 0, 0.1837], ["Co", "2a", 0, 0, 0], ["Al", "8g", 0, 0.5, 0.065], ["Ge", "4e", 0, 0, 0.3387]], "relaxed_in": "r²SCAN", "starting_structure": "a calculated one from the Materials Project"}, "ground_state": {"method": "r²SCAN", "program": "dft", "energy_above_hull_meV_per_atom": 0, "magnetic_order": "antiferromagnetic"}, "notes_on_the_results": {"notes": ["It isn't an altermagnet, since a translation takes one spin's atoms to the other's, which makes the two spins' bands the same at every k-point. None of the orders that were searched is one."]}}